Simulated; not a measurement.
{"formula": "CrAl5", "space_group": "P6_322", "property": "relaxed structure and formation energy", "method": {"name": "r²SCAN", "program": "dft", "known_error": "On magnetic metals in our tests, it missed measured formation enthalpies by 0.08 eV per atom and volumes by 2% on average. Its competing phases and elements may have used any of our builds. Put on one zero, their energies agreed within 0.13 meV per atom in nine of ten, but about one magnetic run in fifty ended in another state."}, "notes": ["A learned potential took the relaxation's first steps, and DFT finished it. No distortion of lower symmetry was looked for, except any that an order of spins or orbitals brings, so the crystal may be unstable against one.", "The hull is built from a list of measured and predicted phases of these elements, in the same method. Most of those were relaxed by a learned potential and then loosely by DFT, which in a few left the potential's cell as it was.", "In our tests the cohesive energies of 22 transition metals missed by 0.4 eV per atom on average, and a compound carries its elements' errors in proportion.", "The states at the Fermi level are averaged over about 0.1 eV.", "A label such as Al1 counts that element's sites, in the structure's order.", "The formation energy is relative to antiferromagnetic bcc Cr and fcc Al.", "r²SCAN puts the magnetic metals Cr, Fe and Co too low in energy beside many of their compounds, so one that has been made can seem unstable, most of all where that element is among its competing phases. In our tests, the formation energies of CoSb, Co₂P, Zr₂Co, HfCo₂, FeGe, FeSi and Cr₃Si lay about 0.1 to 0.2 eV per atom above measured ones, but those of Pt's alloys with Cr or Fe (CrPt₃, FePt, FePt₃ and Fe₃Pt) lay about as far below.", "r²SCAN can give a metal moments that are too large, or that the real one lacks, and can choose the wrong order."], "caution": "Some of these results are doubtful; see the notes after them.", "values": {"formation_energy_eV_per_atom": -0.088, "energy_above_hull_meV_per_atom": 46, "cohesive_energy_eV_per_atom": 3.66, "band_gap_eV": 0.0, "states_at_fermi_level_per_eV_per_atom": 0.33, "unenhanced_sommerfeld_coefficient_mJ_per_K2_per_mol_of_atoms": 0.77, "density_g_per_cm3": 3.47, "volume_Å3_per_atom": 14.9, "magnetic_order": "antiferromagnetic", "kind_of_order_is_decided_in_this_method": true, "net_moment_μB_per_formula_unit": 0.0, "dimensions_of_bonding": 3, "is_polar": false, "nearest_neighbours_Å": {"Al–Al": 2.73, "Cr–Al": 2.73}, "neighbours": {"Cr": "12 Al (6 at 2.73 and 6 at 2.79 Å) [cuboctahedron]", "Al1": "9 Al (6 at 2.75 and 3 at 2.79 Å) and 3 Cr at 2.79 Å [cuboctahedron]", "Al2": "9 Al (6 at 2.73 and 3 at 2.79 Å) and 3 Cr at 2.79 Å [cuboctahedron]", "Al3": "10 Al at 2.73 to 2.84 Å and 2 Cr at 2.73 Å [anticuboctahedron]"}, "lowest_mixture_of_other_formulas": [{"formula": "CrAl3", "space_group": "I4/mmm", "share_of_atoms": 0.667, "formation_energy_eV_per_atom": -0.201, "structure_is_from": "the Materials Project"}, {"formula": "Al", "share_of_atoms": 0.333}], "energy_above_that_mixture_meV_per_atom": 46}, "structure": {"cell": {"a": 4.83, "c": 8.849}, "sites": [["Cr", "2c", "1/3", "2/3", 0.25], ["Al", "2b", 0, 0, 0.25], ["Al", "2d", "1/3", "2/3", 0.75], ["Al", "6g", 0.6602, 0, 0]], "relaxed_in": "r²SCAN", "before_relaxation": {"source": "a guess, made by putting other elements into another crystal's structure, and relaxing or resizing it with learned potentials", "space_group": "P6_322", "cell": {"a": 4.807, "c": 8.752}, "sites": [["Cr", "2c", "1/3", "2/3", 0.25], ["Al", "2b", 0, 0, 0.25], ["Al", "2d", "1/3", "2/3", 0.75], ["Al", "6g", 0.6607, 0, 0]]}}, "notes_on_the_results": {"notes": ["Another structure of this formula, one built by analogy with a form of MoAl₅, in space group R-3c, lies 5 meV per atom above the crystal, which counts as a tie, and has nearly the same volume.", "The relaxed crystal is itself among the listed phases, one built by analogy with a form of WAl₅.", "In its magnetic order, a distortion strains the crystal by up to 0.8% and shifts atoms by up to 0.02 Å, which is averaged out in the structure that is given."]}, "run_times": {"relaxation_and_ground_state": ["The learned potential PET-OMat, first guess at the structure, which DFT may not use (12 atoms): 10 s on 4 vCPUs (AMD EPYC).", "r²SCAN single point, 8 runs (12 atoms): from 7 s (256 k-points, light settings) to 32 s (192 k-points, spin-polarised, light settings) on 4 vCPUs, summing to 2.3 min.", "r²SCAN single point, 12 runs (spin-polarised): from 7 s (24 atoms, 128 k-points, light settings) to 33 s (24 atoms, 324 k-points) on 16 vCPUs (AMD EPYC), summing to 2.6 min.", "r²SCAN relaxation, 8 runs (spin-polarised): from 10 s (12 atoms, 320 k-points, 5 steps) to 28 s (24 atoms, 135 k-points, 6 steps) on 16 vCPUs (AMD EPYC), summing to 2.2 min.", "r²SCAN single point with band energies (24 atoms, 324 k-points, bands at 204 k-points, spin-polarised): 77 s on 16 vCPUs (Intel Xeon).", "Together these used 1.8 vCPU-hours."]}}